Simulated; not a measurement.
{"formula": "CeAg2In", "space_group": "Fm-3m", "property": "magnetic ground state among collinear orders", "method": {"name": "r²SCAN", "program": "dft", "known_error": "On compounds of Ce, Yb and the actinides in our tests, it told rightly whether a magnet has a net moment or is an antiferromagnet in 29 of 41, and gave moments to 30 of 43 that have no magnetic order."}, "notes": ["The moments are spins alone, and a site's is that within a sphere whose radius is about 0.4 of its atom's shortest bond.", "r²SCAN leaves the 4f electron of trivalent Ce at the Fermi level, which can make an insulator a metal. A partly filled 4f shell has several states in r²SCAN, and a calculation can end in one that is up to 0.1 eV per atom above the lowest.", "r²SCAN can give a metal moments that are too large, or that the real one lacks, and can choose the wrong order.", "The moment on Ce is the spin alone, without the orbital moment, which opposes the spin and is usually larger."], "caution": "Some of these results are doubtful; see the notes after them.", "values": {"magnetic_order": "antiferromagnetic", "kind_of_order_is_decided_in_this_method": false, "net_moment_μB_per_formula_unit": 0.0, "site_moments_μB": {"Ce": [0.99, -0.99]}, "list_of_orders": [{"order": "the ground state's order (spins opposed in 2/3 of the Ce–Ce pairs at 5.05 Å and none at 7.14 Å)", "energy_meV_per_magnetic_atom": -1.8}, {"order": "spins opposed in 2/3 of the Ce–Ce pairs at 5.05 Å and 1/3 at 7.14 Å", "energy_meV_per_magnetic_atom": -0.5}, {"order": "spins opposed in half of the Ce–Ce pairs at 5.05 Å and all at 7.14 Å", "energy_meV_per_magnetic_atom": -0.4}, {"order": "parallel spins", "energy_meV_per_magnetic_atom": 0}]}, "structure": {"cell": {"a": 7.136}, "sites": [["Ce", "4a", 0, 0, 0], ["Ag", "8c", 0.25, 0.25, 0.25], ["In", "4b", 0.5, 0.5, 0.5]], "relaxed_in": "r²SCAN", "starting_structure": "a measured one from the Crystallography Open Database"}, "measured": ["The measured magnetic order is antiferromagnetic, in a type-I pattern on the face-centred cubic cerium lattice, by neutron diffraction, at low temperature (Galera et al., Journal of Physics F: Metal Physics, 1982).", "A real order can be non-collinear, or repeat over a longer distance than any of the few arrangements that are calculated."], "ground_state": {"method": "r²SCAN", "program": "dft", "energy_above_hull_meV_per_atom": 8}, "notes_on_the_results": {"notes": ["By their coarse meshes of k-points, the list's energies can be several meV off.", "The magnetic order is undecided, since the states that were compared may fill their orbitals differently. The values are for the one that ends lowest. Spins are opposed in 2/3 of the Ce–Ce pairs at 5.05 Å and in none at 7.14 Å. The spins form alternating (100) layers, 3.6 Å apart.", "This is the lowest state found from five collinear starts. The list's distances and energies, per Ce, are from rougher runs with fewer k-points, on the structure relaxed from parallel spins. With the full k-points, and relaxed only where that promised a gain, this state lies 279 meV per Ce below parallel spins. Relaxing this order promised next to no gain, so its structure is the one to which the parallel start relaxed. The list leaves out the state without moments, which lies at +342.", "In our runs on such 4f spins, the parallel order and the best opposed one mostly lie within a few meV, so a difference this large probably comes from another filling of the 4f orbitals. So the order is in doubt."]}}